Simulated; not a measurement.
{"material": "amorphous SiO₂/largely crystalline HfO₂ with an oxide layer of 75% P and 25% Nb", "family": "dipole layers between amorphous silica and largely crystalline hafnia", "design": {"dopant": "Nb", "codopant": "P", "share": 75}, "added_cations_1e14_per_cm2": {"Nb": 1.81, "P": 5.44}, "method": "Learned potentials made this structure. NEP89 quenched the two films, and PET-MAD relaxed them, and then, with every mass set to 25 u, melted the middle of the stack at 5000 K, held it at 3200 K for 4.5 ps, cooled it to 1400 K in 9 ps and then to 100 K, and relaxed it. r²SCAN at 500 eV (PAW, Γ point, dipole correction) then relaxed it for up to 12 steps, towards 0.12 eV/Å. Atoms tagged 0 stayed where the potentials put them, and those tagged 2 moved as one body. The undoped stacks' and crystalline oxides' values were calculated beforehand in the DFT code, with the same PAW files. A threshold shift is the vacuum step of a blank, which is the same stack with a layer of HfO₂, less this stack's. Each film's order is measured by the strongest Bragg peak of its outermost 12 cations, which is 1 in a perfect crystal. With only that many atoms, even a glass has a sizeable peak by chance. They are mostly atoms that are held during the melt, so either film can be less ordered nearer the layer. A cell counts only if a chain of bonds to oxygen joins the silica to the hafnia. By our own rule, a bond is within 1.25 times the sum of two covalent radii, or 3.1 Å for Ag, Cd, Hg, Tl, Pb, Bi and Po. This test wasn't applied to the blank's cells, or to those of the check against measurements. In trials with P alone, no chain of bonds joined the silica to the hafnia in 3 of 16 cells. The shift of such a cell is that of two separate faces with the oxide between them, and not of a bonded gate stack.", "check_against_measurements": "This method missed its check: for six elements, differences between mean shifts were 0.32 V off, where 0.25 was allowed and predicting no change gives 0.44. That supports a large change's direction, and not its size. The other quantities are unchecked. No measured shift was compared for Nb. No measured shift was compared for P.", "limits": "There is no silicon channel, gate metal or fixed charge, and the layer was put at the interface by hand. The potentials have no explicit long-range electrostatics. PET-MAD's energies favour large dipoles more than r²SCAN's do, so it probably exaggerates differences between layers. The slab's free faces can set its gap. The melt's height is fixed by an assumed volume for each oxide, which the added thickness mostly repeats.", "zero_of_the_shifts": "The blank only adds HfO₂ to HfO₂, which should shift nothing, yet its vacuum step lies 0.26 ± 0.05 V from that of the stack with no layer, for an unknown cause. So the zero of these shifts is unsure by about that much, and those from the blank were mostly more negative than the measured ones.", "threshold_shift_of_all_cells_V": {"mean": -0.595, "standard_error": 0.086, "cells": 114, "mean_from_the_stack_with_no_layer": -0.318}, "r2SCAN": {"vacuum_step_hafnia_less_silica_eV": -0.243, "slab_gap_eV": 3.016, "highest_filled_state_shares": {"Si": 0.0, "O": 0.95, "Hf": 0.05, "P": 0.0, "Nb": 0.0}, "lowest_empty_state_shares": {"Si": 0.01, "O": 0.31, "Hf": 0.02, "P": 0.02, "Nb": 0.64}, "threshold_shift_V": -0.917, "largest_force_left_eV_per_angstrom": 0.091, "dopants": {"Nb": {"effective_coordination_number": 4.42, "oxygen_bond_angstrom": 1.902, "share_of_its_oxygens_on_Si": 0.2, "share_of_its_oxygens_on_Hf": 0.4}, "P": {"effective_coordination_number": 3.96, "oxygen_bond_angstrom": 1.536, "share_of_its_oxygens_on_Si": 0.04, "share_of_its_oxygens_on_Hf": 0.74}}, "strongest_Bragg_peak_of_the_outermost": {"Hf": 0.95, "Si": 0.66}, "fewest_bonds_to_cut_to_part_the_films": 4, "Si_O_Si_bridges": 46, "oxygens_on_one_Si": 4, "O_O_bonds": 0}, "structure_from_the_learned_potentials": {"cell_angstrom": [10.5, 10.5, 31.0], "elements": "Si Si O O Si O Si O Si Si O O O O O O Si O O Si O O Si O O O O O Si O O O O Si O O Si Si O O Si O Si Si O O Si Si O O O O O O Si O O O O O O O Si O O Si O Si Si O O Si O O O O O O Hf O Hf O O O Hf O O O O O O O Hf O O Hf O O O Hf O Hf Hf Hf Hf O Hf O Hf Hf O Hf O O O O O Hf O O Hf Hf O O Hf Hf O O O O O O O O O Hf Hf O O O Hf O Hf Hf O O O O P O P P O O Nb P O O O O O O O Nb O O O O P P O O", "tags": "0101000011100001110111100100111111100110000111000101011000111001111011102221111221112111112212221111212212212112212121122121211112111222112111121111111111111111111111111111", "positions_angstrom": [[4.026, 0.804, 6.389], [8.541, 2.881, 11.863], [7.85, 9.579, 5.543], [7.749, 6.474, 10.224], [6.425, 9.243, 6.301], [7.815, 1.216, 8.757], [9.622, 6.257, 6.218], [5.628, 2.714, 9.036], [4.81, 7.678, 11.102], [1.807, 3.266, 10.372], [1.244, 5.569, 12.14], [0.784, 2.546, 5.698], [5.471, 4.987, 5.749], [0.204, 5.222, 5.518], [9.85, 6.064, 7.837], [5.43, 7.599, 9.603], [6.926, 2.124, 9.758], [1.781, 10.009, 9.884], [6.724, 6.075, 7.81], [6.395, 6.311, 9.342], [0.44, 4.109, 9.929], [3.293, 3.957, 10.275], [0.711, 4.149, 12.745], [9.876, 7.841, 5.871], [8.093, 5.905, 5.709], [4.424, 9.2, 11.452], [2.8, 4.302, 5.637], [1.184, 4.244, 7.711], [7.612, 6.741, 11.818], [6.337, 1.102, 10.873], [1.357, 6.397, 9.564], [2.08, 1.969, 9.501], [7.385, 2.337, 12.926], [4.62, 3.982, 9.338], [5.584, 5.081, 9.997], [3.598, 0.368, 7.922], [8.024, 10.09, 8.666], [1.907, 6.629, 11.106], [6.06, 7.333, 12.111], [4.524, 2.376, 6.233], [1.084, 0.961, 6.001], [5.212, 10.276, 5.917], [9.383, 9.387, 6.113], [9.001, 10.44, 11.448], [9.616, 3.875, 12.503], [5.182, 0.638, 13.111], [1.238, 4.073, 6.099], [2.177, 0.593, 8.711], [4.113, 4.438, 7.89], [2.522, 1.485, 18.575], [6.049, 7.687, 5.902], [3.542, 6.673, 11.222], [2.629, 0.649, 5.521], [8.487, 9.634, 10.143], [6.621, 0.965, 12.46], [6.734, 9.429, 7.903], [9.28, 9.691, 7.718], [1.032, 0.646, 7.589], [7.751, 3.331, 10.496], [1.529, 2.983, 11.941], [1.509, 8.09, 11.628], [10.432, 10.447, 5.42], [4.257, 4.004, 6.333], [7.769, 10.262, 12.541], [7.446, 5.45, 12.794], [1.465, 9.677, 11.455], [10.431, 9.943, 12.025], [0.467, 5.274, 8.731], [4.033, 10.016, 12.798], [8.798, 7.702, 12.309], [2.504, 10.468, 12.455], [6.55, 6.152, 6.216], [5.44, 9.766, 24.768], [7.905, 8.347, 23.426], [2.89, 9.889, 24.881], [9.695, 3.935, 19.627], [7.161, 6.024, 21.312], [0.038, 1.145, 22.793], [9.324, 0.417, 16.729], [10.413, 9.917, 24.924], [9.741, 1.343, 24.572], [1.696, 9.95, 21.295], [0.181, 8.208, 22.876], [2.932, 4.442, 19.194], [9.508, 4.68, 24.439], [7.389, 4.95, 15.785], [7.19, 0.197, 21.361], [4.513, 1.171, 17.075], [8.055, 2.636, 21.186], [6.329, 0.76, 18.899], [3.001, 6.547, 24.809], [7.929, 4.495, 23.255], [2.575, 1.138, 20.505], [0.505, 3.006, 24.718], [8.374, 6.372, 24.899], [6.661, 9.951, 23.198], [10.106, 2.065, 15.765], [7.604, 4.979, 18.25], [5.277, 4.781, 22.801], [3.898, 4.253, 20.944], [5.469, 1.29, 22.963], [3.584, 8.142, 20.694], [4.144, 8.229, 24.32], [1.834, 3.002, 23.192], [1.545, 8.337, 17.379], [2.657, 8.256, 22.906], [1.546, 9.952, 23.275], [4.301, 2.181, 20.842], [4.196, 1.043, 24.572], [9.131, 0.814, 21.275], [2.077, 3.024, 21.241], [9.566, 8.022, 24.476], [0.314, 6.432, 24.78], [5.191, 8.449, 22.524], [2.735, 4.794, 22.965], [2.013, 8.456, 19.296], [5.722, 1.733, 25.58], [6.234, 1.906, 20.465], [9.556, 9.565, 20.661], [8.592, 2.952, 25.28], [6.87, 6.321, 23.382], [8.824, 4.804, 21.222], [7.98, 0.862, 23.851], [0.173, 1.647, 20.092], [4.264, 4.93, 24.474], [6.004, 6.087, 19.42], [10.495, 4.659, 22.709], [9.006, 1.809, 18.324], [5.742, 4.038, 20.034], [3.42, 3.007, 24.643], [7.49, 7.731, 14.682], [4.011, 10.158, 20.029], [1.882, 6.832, 21.21], [5.493, 6.759, 24.756], [2.674, 1.138, 23.051], [1.628, 6.456, 23.211], [5.058, 9.885, 18.27], [8.231, 9.263, 17.491], [5.952, 4.285, 25.26], [0.396, 9.97, 17.049], [6.554, 6.104, 14.428], [4.398, 6.246, 20.708], [0.33, 8.038, 20.524], [6.782, 2.8, 24.341], [4.58, 5.642, 17.812], [10.096, 7.847, 18.479], [7.614, 7.477, 19.102], [10.395, 7.931, 14.938], [3.015, 1.011, 17.197], [4.725, 6.807, 14.789], [10.128, 2.626, 19.005], [3.091, 5.203, 17.858], [2.635, 4.28, 16.698], [9.726, 6.462, 20.865], [0.901, 3.296, 16.091], [8.598, 7.903, 18.062], [8.805, 10.269, 14.93], [1.007, 4.045, 14.327], [2.952, 9.939, 17.32], [5.064, 8.047, 19.195], [9.269, 1.523, 11.285], [2.743, 7.897, 15.775], [0.715, 2.995, 18.021], [9.051, 8.618, 14.08], [9.715, 4.638, 16.679], [2.178, 1.674, 16.1], [4.077, 9.086, 14.109], [5.107, 8.732, 16.393], [4.172, 8.139, 15.357], [8.363, 5.23, 16.969], [2.105, 6.371, 17.817], [8.552, 6.834, 16.884]]}, "structure_after_r2SCAN": {"cell_angstrom": [10.5, 10.5, 31.0], "elements": "Si Si O O Si O Si O Si Si O O O O O O Si O O Si O O Si O O O O O Si O O O O Si O O Si Si O O Si O Si Si O O Si Si O O O O O O Si O O O O O O O Si O O Si O Si Si O O Si O O O O O O Hf O Hf O O O Hf O O O O O O O Hf O O Hf O O O Hf O Hf Hf Hf Hf O Hf O Hf Hf O Hf O O O O O Hf O O Hf Hf O O Hf Hf O O O O O O O O O Hf Hf O O O Hf O Hf Hf O O O O P O P P O O Nb P O O O O O O O Nb O O O O P P O O", "tags": "0101000011100001110111100100111111100110000111000101011000111001111011102221111221112111112212221111212212212112212121122121211112111222112111121111111111111111111111111111", "positions_angstrom": [[4.026, 0.804, 6.389], [8.488, 2.838, 11.878], [7.85, 9.579, 5.543], [7.757, 6.429, 10.271], [6.425, 9.243, 6.301], [7.815, 1.216, 8.757], [9.622, 6.257, 6.218], [5.628, 2.714, 9.036], [4.81, 7.603, 11.144], [1.791, 3.259, 10.376], [1.236, 5.525, 12.189], [0.784, 2.546, 5.698], [5.471, 4.987, 5.749], [0.204, 5.222, 5.518], [9.85, 6.064, 7.837], [5.452, 7.578, 9.65], [6.9, 2.09, 9.766], [1.815, 9.98, 9.858], [6.724, 6.075, 7.81], [6.414, 6.294, 9.358], [0.429, 4.1, 9.918], [3.287, 3.933, 10.275], [0.655, 4.093, 12.763], [9.876, 7.841, 5.871], [8.093, 5.905, 5.709], [4.429, 9.107, 11.537], [2.8, 4.302, 5.637], [1.184, 4.244, 7.711], [7.6, 6.595, 11.882], [6.268, 1.074, 10.859], [1.357, 6.372, 9.588], [2.059, 1.965, 9.496], [7.322, 2.28, 12.92], [4.615, 3.97, 9.339], [5.583, 5.067, 9.993], [3.598, 0.368, 7.922], [8.024, 10.09, 8.666], [1.905, 6.578, 11.141], [6.043, 7.203, 12.158], [4.524, 2.376, 6.233], [1.084, 0.961, 6.001], [5.212, 10.276, 5.917], [9.383, 9.387, 6.113], [8.966, 10.384, 11.479], [9.572, 3.872, 12.428], [5.141, 0.579, 13.126], [1.238, 4.073, 6.099], [2.177, 0.593, 8.711], [4.113, 4.438, 7.89], [2.153, 1.27, 18.574], [6.049, 7.687, 5.902], [3.542, 6.596, 11.233], [2.629, 0.649, 5.521], [8.452, 9.611, 10.141], [6.57, 0.9, 12.444], [6.734, 9.429, 7.903], [9.28, 9.691, 7.718], [1.032, 0.646, 7.589], [7.723, 3.288, 10.503], [1.506, 2.963, 11.94], [1.539, 8.056, 11.631], [10.432, 10.447, 5.42], [4.257, 4.004, 6.333], [7.694, 10.198, 12.508], [7.35, 5.269, 12.785], [1.46, 9.64, 11.421], [10.428, 9.885, 11.926], [0.467, 5.274, 8.731], [3.986, 9.958, 12.843], [8.808, 7.5, 12.466], [2.485, 10.434, 12.43], [6.55, 6.152, 6.216], [4.91, 9.468, 24.765], [7.376, 8.049, 23.422], [2.361, 9.592, 24.878], [9.259, 3.64, 19.638], [6.689, 5.746, 21.305], [-0.494, 0.85, 22.781], [8.953, 0.184, 16.731], [9.884, 9.62, 24.921], [9.212, 1.045, 24.568], [1.175, 9.643, 21.282], [-0.349, 7.9, 22.873], [2.42, 4.281, 19.199], [8.979, 4.383, 24.436], [6.94, 4.722, 15.761], [6.692, -0.087, 21.382], [4.131, 0.927, 17.053], [7.568, 2.356, 21.172], [5.858, 0.508, 18.967], [2.472, 6.249, 24.806], [7.4, 4.197, 23.252], [2.058, 0.852, 20.502], [-0.024, 2.708, 24.715], [7.845, 6.075, 24.896], [6.132, 9.653, 23.195], [9.753, 1.815, 15.69], [7.155, 4.698, 18.25], [4.75, 4.491, 22.798], [3.377, 3.998, 20.942], [4.94, 0.993, 22.96], [3.075, 7.849, 20.699], [3.615, 7.932, 24.317], [1.305, 2.704, 23.189], [1.14, 8.094, 17.274], [2.128, 7.958, 22.902], [1.017, 9.655, 23.272], [3.764, 1.924, 20.86], [3.667, 0.745, 24.569], [8.632, 0.511, 21.244], [1.53, 2.734, 21.234], [9.037, 7.724, 24.473], [-0.215, 6.135, 24.777], [4.666, 8.151, 22.532], [2.206, 4.497, 22.962], [1.549, 8.137, 19.242], [5.193, 1.436, 25.577], [5.706, 1.638, 20.539], [9.053, 9.27, 20.631], [8.063, 2.655, 25.277], [6.341, 6.024, 23.379], [8.355, 4.519, 21.217], [7.451, 0.565, 23.847], [-0.312, 1.318, 20.018], [3.735, 4.632, 24.471], [5.548, 5.835, 19.447], [9.968, 4.37, 22.705], [8.557, 1.595, 18.232], [5.224, 3.771, 20.054], [2.892, 2.709, 24.64], [7.271, 7.43, 14.715], [3.519, 9.879, 20.077], [1.386, 6.545, 21.205], [4.964, 6.461, 24.753], [2.145, 0.84, 23.048], [1.099, 6.159, 23.208], [4.602, 9.621, 18.345], [7.852, 8.99, 17.366], [5.424, 3.988, 25.257], [0.013, 9.83, 17.193], [6.251, 5.874, 14.336], [3.929, 5.98, 20.717], [-0.15, 7.753, 20.472], [6.253, 2.502, 24.338], [4.165, 5.376, 17.827], [9.654, 7.593, 18.441], [7.149, 7.27, 19.05], [10.229, 7.61, 15.407], [2.64, 0.777, 17.204], [4.475, 6.714, 14.701], [9.679, 2.358, 18.971], [2.677, 4.958, 17.836], [2.282, 3.965, 16.718], [9.262, 6.156, 20.8], [0.532, 3.039, 16.086], [8.164, 7.645, 18.022], [8.746, 9.932, 14.848], [0.802, 3.886, 14.35], [2.558, 9.704, 17.343], [4.605, 7.784, 19.233], [9.225, 1.475, 11.337], [2.461, 7.792, 15.673], [0.289, 2.731, 18.003], [8.945, 8.201, 14.329], [9.252, 4.34, 16.656], [1.794, 1.422, 16.099], [3.95, 9.069, 14.178], [4.805, 8.507, 16.463], [3.914, 8.01, 15.344], [7.911, 4.95, 16.967], [1.724, 6.139, 17.632], [8.126, 6.538, 16.892]]}, "notes_on_the_results": {"note": "This is one small cell. Its step scatters from cell to cell by 0.6 to 1.2 V, depending on the layer, so only the mean of many is a prediction. A state's shares are as the DFT code divides it among the atoms, and another division would give other shares. In 30 of the 114 cells in the mean, cutting 3 bonds or fewer would part the two films. The other 84 have a mean shift of −0.62 ± 0.10 V."}, "run_times": ["melt and quench of 2 cells with the learned potential PET-MAD, 64 runs (172 atoms): 2,128 to 6,033 s each on 4 vCPUs (AMD EPYC, Intel Xeon).", "r²SCAN relaxation, 127 runs (172 atoms): 105 to 955 s each on 16 vCPUs (AMD EPYC, Intel Xeon).", "HSE06 single point, 3 runs (172 atoms): 422 to 523 s each on 16 vCPUs (AMD EPYC, Intel Xeon)."]}